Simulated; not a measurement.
{"formula": "C15H17NO5S2", "space_group": "P2_1", "property": "Bader charges", "method": {"name": "r²SCAN+rVV10, with Bader's analysis of the density", "program": "our DFT code", "known_error": "In our tests on over 100 crystals, our DFT code's and VASP's mean charges of an element differed by 0.01 e in the median, and by about 0.3 e at most, in perchlorates, where our DFT code's match a calculation with all the electrons."}, "notes": ["Sites are numbered by element in the order of the structure's list, and are given only where an element's atoms differ by 0.05 e or more.", "A Bader charge is not an oxidation state: in a salt it's usually smaller, and in an alloy it also counts how the atoms share the space.", "Our own script averages the atoms' charges, and gives any maximum of the density on a bond between two like atoms of a non-metal or metalloid to those atoms.", "The remaining notes are on the crystal's structure and ground state.", "In a crystal of molecules, the gap in r²SCAN+rVV10 was typically 35 to 45% narrower than by G₀W₀ in our tests."], "values": {"mean_charges_e": {"C": 0.25, "H": 0.14, "O": -1.24, "N": -1.31, "S": 0.65}, "charges_of_unlike_sites_e": {"C1": -0.14, "C2": -0.03, "C3": -0.03, "C4": -0.03, "C5": -0.29, "C6": 0.03, "C7": -0.01, "C8": 0.03, "C9": 0.49, "C10": 0.52, "C11": 0.0, "C12": 1.54, "C13": 1.54, "C14": 0.39, "C15": -0.18, "H1": 0.04, "H2": 0.06, "H3": 0.09, "H4": 0.06, "H5": 0.08, "H6": 0.08, "H7": 0.12, "H8": 0.13, "H9": 0.11, "H10": 0.03, "H11": 0.09, "H12": 0.63, "H13": 0.06, "H14": 0.08, "H15": 0.09, "H16": 0.12, "H17": 0.5, "O1": -1.26, "O2": -1.35, "O3": -1.2, "O4": -1.16, "O5": -1.22, "S1": 0.03, "S2": 1.28}, "mean_basin_volumes_Å3": {"C": 9.4, "H": 5.5, "O": 16.6, "N": 13.5, "S": 22.1}}, "structure": {"cell": {"a": 10.103, "b": 5.089, "c": 15.186, "beta": 100.41}, "sites": [["C", "2a", 0.0015, 0, 0.4118], ["C", "2a", 0.1085, 0.5182, 0.107], ["C", "2a", 0.1305, 0.4478, 0.0231], ["C", "2a", 0.1714, 0.7418, 0.1492], ["C", "2a", 0.1677, 0.3899, 0.3698], ["C", "2a", 0.2165, 0.5984, 0.9801], ["C", "2a", 0.2432, 0.5409, 0.8937], ["C", "2a", 0.258, 0.8918, 0.1088], ["C", "2a", 0.2801, 0.8184, 0.0247], ["C", "2a", 0.3108, 0.8866, 0.5672], ["C", "2a", 0.3283, 0.6915, 0.855], ["C", "2a", 0.3464, 0.6236, 0.7625], ["C", "2a", 0.3957, 0.9144, 0.9033], ["C", "2a", 0.4316, 0.764, 0.629], ["C", "2a", 0.4383, 0.386, 0.388], ["H", "2a", 0.0069, 0.5869, 0.5237], ["H", "2a", 0.0431, 0.3997, 0.1404], ["H", "2a", 0.0858, 0.3773, 0.6122], ["H", "2a", 0.093, 0.884, 0.4188], ["H", "2a", 0.082, 0.2767, 0.9892], ["H", "2a", 0.154, 0.7995, 0.2148], ["H", "2a", 0.1715, 0.5957, 0.3503], ["H", "2a", 0.1941, 0.3686, 0.4426], ["H", "2a", 0.1942, 0.3753, 0.856], ["H", "2a", 0.2187, 0.8059, 0.5851], ["H", "2a", 0.3088, 0.0629, 0.1412], ["H", "2a", 0.3015, 0.229, 0.6294], ["H", "2a", 0.3151, 0.8332, 0.4981], ["H", "2a", 0.4317, 0.5541, 0.6137], ["H", "2a", 0.4284, 0.3574, 0.4579], ["H", "2a", 0.4308, 0.5952, 0.3712], ["H", "2a", 0.4577, 0.9508, 0.7592], ["O", "2a", 0.292, 0.4239, 0.7255], ["O", "2a", 0.3011, 0.944, 0.3487], ["O", "2a", 0.31, 0.1648, 0.5699], ["O", "2a", 0.3652, 0.9686, 0.9863], ["O", "2a", 0.4757, 0.0621, 0.878], ["N", "2a", 0.4202, 0.7907, 0.7227], ["S", "2a", 0.0043, 0.253, 0.3286], ["S", "2a", 0.2959, 0.2268, 0.3195]], "relaxed_in": "r²SCAN+rVV10", "starting_structure": "a measured one from the Crystallography Open Database"}, "ground_state": {"method": "r²SCAN+rVV10", "program": "our DFT code", "energy_above_hull_meV_per_atom": 208, "magnetic_order": "none"}, "notes_on_the_results": {"notes": ["The basins leave out 2% of the cell, where the density is under 0.001 electrons per bohr³.", "The remaining notes are on the crystal's structure and ground state.", "Its volume ends 7% smaller than in the measured structure from which it began. The calculation leaves out thermal and zero-point expansion."]}, "run_times": {"this_property": ["Our DFT code, r²SCAN+rVV10 single point with Bader charges (80 atoms, 48 k-points): 39 s on 16 vCPUs (AMD EPYC)."]}}